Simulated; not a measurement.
{"formula": "Mg4AuGa", "space_group": "R-3m", "property": "optical response and colour of a metal", "method": {"name": "r²SCAN", "program": "dft", "known_error": "In our tests on 21 metals, its reflectance near 633 nm missed the measured one by 4 percentage points in the median, but by 19 to 28 in copper, TiN and AuAl₂, and in an earlier test by 38 in VN."}, "notes": ["The spectrum is that of independent particles, without local fields or spin–orbit coupling. The free electrons' damping isn't calculated, but taken as 0.1 eV. The transitions between bands are smeared by 0.1 eV, and their lifetimes, which would smooth peaks and dips, are left out.", "A reflectance is a flat surface's at normal incidence, and the colour is that of its mirror reflection in daylight. They and ε are means over polarisations. The film is free-standing and has that mean ε, and the sunlight is AM1.5G. The sphere is far smaller than the wavelength, and a value for a range is a mean over photon energy. The dip is the lowest clear local minimum from 390 to 750 nm, and its place is only rough.", "The lowest plasmon is taken as the first energy at which ε₁ rises through zero with an ε₂ under 2, or under 5 if that zero is sharp. The strongest peak of energy loss can lie far higher."], "caution": "The crystal's structure or ground state is in some doubt; see the notes after the results.", "values": {"unscreened_plasma_energy_of_free_electrons_eV": 5.57, "least_unscreened_plasma_energy_over_polarisations_eV": 5.02, "polarisation_of_plasmon_and_onset": "across c", "lowest_plasmon_eV": 2.21, "interband_onset_eV": null, "width_of_clear_window_above_plasmon_eV": 0.0, "reflectance_percent": {"450 nm": 61, "550 nm": 40, "633 nm": 73, "650 nm": 75}, "permittivity_at_633_nm": {"ε1": -11, "ε2": 6.7}, "dip_in_reflectance": {"wavelength_nm": 540, "reflectance_percent": 39}, "interband_ε2": {"0.5 eV": 96, "0.75 eV": 57, "1 eV": 38, "1.25 eV": 21, "1.5 eV": 14, "2 eV": 5.9, "3 eV": 13, "5 eV": 2.7}, "plasmonic_quality_−ε1/ε2_at_633_nm": 1.6, "colour_CIELAB": {"L*": 77, "a*": 23, "b*": -6, "C*": 24}, "sunlight_absorbed_by_an_opaque_piece_percent": 27, "daylight_through_a_10_nm_film_percent": 49, "width_of_hyperbolic_range_eV": 0.0, "absorption_of_a_small_sphere_in_water_um2_per_um3": {"400 to 700 nm": 19, "700 to 1350 nm": 3.3}, "mean_interband_ε2_from_800_to_2500_nm": 41}, "structure": {"cell": {"a": 4.538, "c": 22.219}, "sites": [["Mg", "6c", 0, 0, 0.1251], ["Mg", "6c", 0, 0, 0.3743], ["Au", "3a", 0, 0, 0], ["Ga", "3b", 0, 0, 0.5]], "relaxed_in": "r²SCAN", "starting_structure": "a calculated one from the Alexandria database"}, "ground_state": {"method": "r²SCAN", "program": "dft", "energy_above_hull_meV_per_atom": 74, "magnetic_order": "none"}, "notes_on_the_results": {"notes": ["The free electrons' plasma energy is 5.57 eV (5.8 across c and 5.0 along c). The plasmon is given for light polarised across c, where the crystal conducts best. With the transitions between bands, the lowest plasmon lies at 2.21 eV, where that polarisation's ε₁ rises through zero and ε₂, with the free electrons' part, is 4.9. With such a loss a zero counts only if its width is under a fifth of its energy, and this one's width is 0.20 eV, which depends on the assumed damping. By axis, the lowest plasmons are: 2.21 eV across c and none under 8 eV (a zero at 2.61 eV is too damped) along c.", "Up to 8 eV, the mean ε₂ of the transitions between bands has a local peak of 21 at 2.7 eV. For light polarised across c, the ε₂ of the transitions between bands is already over 1 at 0.3 eV, the lowest energy that is looked at, so no onset is given. It is over 1 at the plasmon, so no clear window, in which it would stay under 1, opens there.", "At 633 nm, by axis, ε is −8.0 + 6.7i across c and −16 + 6.6i along c. Depending on the polarisation, it reflects 67% across c and 84% along c, a contrast of 17 points.", "Between 0.5 and 5 eV, a small sphere of it in water absorbs with its most prominent peak at 2.16 eV, where its cross-section for each volume is 35 μm² per μm³ and ε is −2.4 + 5.0i for the polarisation that absorbs most. By 5 eV that cross-section has risen further, to 192. The sphere's plasmon needs ε₁ near −3.5 and a small ε₂.", "From 2.22 eV to 2.59 eV, ε₁ is negative for one polarisation and positive for another, and that is the widest of several such stretches. But to count as hyperbolic it has to be larger in size than ε₂ in both, and no such range is 0.05 eV wide. Within that stretch it comes nearest at 2.35 eV, where ε is 7.5 + 8.7i across c and −5.1 + 5.7i along c.", "The remaining notes are on the crystal's structure and ground state.", "The crystal's relaxation moved far from the starting structure.", "The crystal's relaxation began in space group C2/m with 6 atoms in the primitive cell, and ended within 0.03 Å of the higher symmetry of space group R-3m."]}, "run_times": {"this_property": ["r²SCAN single point with independent-particle optics (6 atoms, 500 k-points, 75 bands, k·p interpolation between the k-points): 91 s on 4 vCPUs (AMD EPYC)."]}}